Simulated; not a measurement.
{"formula": "NiVAsO6", "space_group": "P-31c", "property": "phonon spectrum", "method": {"name": "harmonic phonons by finite displacements in r²SCAN+U", "program": "Our DFT code for the forces and phonopy 4.13 for the interpolation, with our own scripts for the force constants and sums", "known_error": "In our tests of r²SCAN, 11 of 136 crystals with a measured structure had an imaginary mode, and in 7 crystals whose lowest mode was at 20i to 73i cm⁻¹, VASP's lay within 9 cm⁻¹ of it."}, "notes": ["The force constants are from frozen waves at 4 distinct wavevectors, on a superlattice that is at least 9 Å across.", "The LO–TO splitting is from Born charges and ε∞ found by perturbation theory in our DFT code with PBEsol+U, on the crystal as relaxed in PBEsol+U, with a U of 6.2 eV on Ni and 2.4 eV on V, so the longitudinal modes and the highest frequency are less sure than the rest.", "The zone's boundary is listed only where a wave doubles the cell.", "The dispersion's lines are in the reciprocal axes of the conventional cell, and run from Γ up to the wave that doubles the primitive cell. A point with * is interpolated, which is least sure for the lowest branches, and can make a real mode imaginary. At ζ = 0 the longitudinal modes have their shift for that direction. On a superlattice under 10 Å across, a low mode with * can be off by half or more, as one was in our test of HfVGe.", "A negative frequency is an imaginary one.", "The remaining notes are on the crystal's structure and ground state.", "In our tests on oxides of divalent Mn or Ni, the gap in r²SCAN with a U was mostly too narrow, by up to 1.8 eV.", "r²SCAN+U can choose the wrong magnetic order, or give one to a crystal that really has none."], "caution": "Some of these results are doubtful; see the notes after them.", "structure": {"cell": {"a": 4.83, "c": 8.784}, "sites": [["Ni", "2b", 0, 0, 0], ["V", "2c", "1/3", "2/3", 0.25], ["As", "2d", "2/3", "1/3", 0.25], ["O", "12i", 0.007, 0.3633, 0.6356]], "relaxed_in": "r²SCAN+U (U = 2.4 eV on Ni and 1 eV on V)", "starting_structure": "a calculated one from the Alexandria database"}, "values": {"has_imaginary_modes": true, "most_imaginary_frequency_cm-1": -72, "most_imaginary_at": "Γ", "highest_frequency_cm-1": 748, "optical_frequencies_at_gamma_cm-1": [-72, 62, 104, 104, 164, 164, 179, 210, 210, 210, 223, 270, 270, 310, 310, 310, 310, 319, 319, 322, 351, 392, 392, 396, 396, 408, 437, 494, 494, 514, 514, 529, 529, 529, 529, 559, 559, 562, 572, 572, 582, 597, 682, 683, 683, 686, 695, 695, 730, 731, 745], "frequencies_at_zone_boundary_cm-1": {"A": [64, 64, 64, 64, 72, 72, 114, 114, 192, 192, 192, 192, 242, 242, 287, 287, 287, 287, 317, 317, 317, 317, 334, 334, 394, 394, 394, 394, 425, 425, 502, 502, 502, 502, 534, 534, 534, 534, 562, 562, 562, 562, 572, 572, 685, 685, 690, 690, 690, 690, 729, 729, 741, 741], "M": [79, 100, 109, 135, 141, 149, 164, 168, 174, 187, 196, 223, 241, 251, 255, 269, 274, 302, 303, 304, 345, 348, 358, 358, 371, 389, 390, 395, 435, 447, 455, 472, 512, 526, 540, 546, 562, 567, 580, 585, 592, 593, 617, 621, 642, 657, 672, 688, 696, 700, 719, 728, 741, 746], "L": [102, 102, 108, 108, 142, 142, 176, 176, 185, 185, 200, 200, 242, 242, 264, 264, 284, 284, 309, 309, 349, 349, 360, 360, 374, 374, 392, 392, 444, 444, 461, 461, 518, 518, 545, 545, 566, 566, 578, 578, 603, 603, 608, 608, 657, 657, 678, 678, 697, 697, 726, 726, 739, 739]}, "dispersion_cm-1": {"(ζ, 0, 0)": {"ζ = 0": [-72, 0, 0, 0, 62, 104, 104, 164, 173, 179, 210, 210, 210, 223, 270, 270, 310, 310, 310, 319, 319, 322, 351, 392, 392, 396, 396, 408, 419, 437, 494, 514, 514, 522, 529, 529, 529, 559, 559, 562, 572, 572, 582, 597, 682, 683, 683, 686, 687, 695, 730, 731, 735, 745], "ζ = 1/4*": [39, 52, 72, 93, 117, 147, 148, 155, 177, 192, 193, 201, 209, 218, 263, 284, 287, 298, 315, 321, 348, 351, 360, 375, 382, 391, 394, 410, 439, 442, 458, 481, 515, 519, 534, 546, 554, 557, 569, 572, 582, 588, 591, 602, 669, 679, 680, 686, 690, 693, 726, 729, 736, 744], "ζ = 1/2": [79, 100, 109, 135, 141, 149, 164, 168, 174, 187, 196, 223, 241, 251, 255, 269, 274, 302, 303, 304, 345, 348, 358, 358, 371, 389, 390, 395, 435, 447, 455, 472, 512, 526, 540, 546, 562, 567, 580, 585, 592, 593, 617, 621, 642, 657, 672, 688, 696, 700, 719, 728, 741, 746]}, "(ζ, ζ, 0)": {"ζ = 0": [-72, 0, 0, 0, 62, 104, 104, 164, 173, 179, 210, 210, 210, 223, 270, 270, 310, 310, 310, 319, 319, 322, 351, 392, 392, 396, 396, 408, 419, 437, 494, 514, 514, 522, 529, 529, 529, 559, 559, 562, 572, 572, 582, 597, 682, 683, 683, 686, 687, 695, 730, 731, 735, 745], "ζ = 1/3*": [113, 113, 140, 146, 148, 148, 164, 164, 176, 180, 208, 208, 255, 255, 261, 276, 276, 290, 309, 309, 323, 323, 357, 357, 383, 383, 394, 405, 431, 447, 453, 471, 527, 528, 528, 542, 550, 550, 579, 579, 602, 624, 624, 628, 639, 639, 675, 675, 701, 701, 722, 737, 740, 740], "ζ = 1/2": [79, 100, 109, 135, 141, 149, 164, 168, 174, 187, 196, 223, 241, 251, 255, 269, 274, 302, 303, 304, 345, 348, 358, 358, 371, 389, 390, 395, 435, 447, 455, 472, 512, 526, 540, 546, 562, 567, 580, 585, 592, 593, 617, 621, 642, 657, 672, 688, 696, 700, 719, 728, 741, 746]}, "(0, 0, ζ)": {"ζ = 0": [0, 0, 0, 62, 77, 104, 104, 164, 164, 179, 210, 210, 223, 246, 270, 270, 310, 310, 310, 310, 319, 319, 323, 351, 392, 392, 396, 396, 408, 437, 494, 494, 514, 514, 529, 529, 529, 529, 559, 559, 562, 572, 572, 582, 682, 683, 683, 686, 695, 695, 726, 730, 731, 745], "ζ = 1/4*": [33, 33, 59, 65, 76, 91, 91, 157, 174, 174, 205, 205, 232, 246, 275, 275, 301, 301, 314, 314, 318, 318, 326, 345, 393, 393, 396, 396, 414, 434, 496, 496, 510, 510, 528, 528, 536, 536, 558, 558, 565, 569, 569, 579, 683, 685, 685, 686, 694, 694, 727, 731, 733, 744], "ζ = 1/2": [64, 64, 64, 64, 72, 72, 114, 114, 192, 192, 192, 192, 242, 242, 287, 287, 287, 287, 317, 317, 317, 317, 334, 334, 394, 394, 394, 394, 425, 425, 502, 502, 502, 502, 534, 534, 534, 534, 562, 562, 562, 562, 572, 572, 685, 685, 690, 690, 690, 690, 729, 729, 741, 741]}}, "density_of_states": {"bin_width_cm-1": 40, "percent_of_modes": [0, 2, 5, 5, 8, 4, 5, 7, 6, 8, 3, 5, 3, 7, 9, 4, 5, 7, 7], "percent_imaginary": 0.1}, "mean_frequency_cm-1": null, "zero_point_energy_meV_per_atom": null, "vibrational_entropy_J_per_K_mol_atoms": null, "isochoric_heat_capacity_J_per_K_mol_atoms": null}, "ground_state": {"method": "r²SCAN+U", "program": "our DFT code", "energy_above_hull_meV_per_atom": 76, "magnetic_order": "antiferromagnetic"}, "notes_on_the_results": {"notes": ["There are imaginary modes at 1 of the 4 wavevectors that were calculated. The lowest calculated mode is 72i cm⁻¹ at Γ. It has 48% of its kinetic energy on V and 46% on As, and moves the atoms mostly along c. V moves furthest. So the crystal would distort at 0 K, unless zero-point motion prevents it. Heat can make such a structure stable, which harmonic phonons can't show.", "The optical frequencies at Γ are without the shift of the longitudinal modes, which takes none above the highest.", "The sums over the modes don't count as values, since they need every mode to be real. With every imaginary mode, which is 0.1% of all, taken as a real one of the same size, the sums over the zone give a mean frequency of 417 cm⁻¹, a zero-point energy of 77.5 meV per atom, and at 298 K an entropy of 15.9 and a heat capacity of 17.6 J/(K·mol of atoms).", "The forces are those of its calculated antiferromagnetic order at 0 K."]}, "run_times": {"this_property": ["Our DFT code, r²SCAN+U single point, 48 runs (spin-polarised): from 21 s (18 atoms, 192 k-points) to 4.8 min (36 atoms, 96 k-points) on 16 vCPUs, summing to 70 min.", "Our DFT code, PBEsol+U single point (18 atoms, 75 k-points, spin-polarised): 8 s on 4 vCPUs (AMD EPYC).", "Our DFT code, PBEsol+U single point (18 atoms, 320 k-points, spin-polarised): 16 s on 16 vCPUs (Intel Xeon).", "Our DFT code, PBEsol+U relaxation (18 atoms, 75 k-points, spin-polarised, 5 steps): 5 s on 16 vCPUs (AMD EPYC).", "Our DFT code, PBEsol+U single point with band energies, 2 runs (18 atoms, 320 k-points, spin-polarised): 8 s (bands at 25 k-points) and 23 s (bands at 101 k-points) on 16 vCPUs.", "Our DFT code, PBEsol+U DFPT permittivity and Born charges with their ground state (18 atoms, 108 k-points, further k-points of its own for the field's response, spin-polarised): 48 s on 16 vCPUs (AMD EPYC).", "phonopy, phonon spectrum and thermal properties from given force constants (18 atoms): 7 s on 4 vCPUs (AMD EPYC).", "phonopy, phonon density of states from given force constants (18 atoms): 4 s on 4 vCPUs (AMD EPYC).", "phonopy, phonon dispersion from given force constants (18 atoms): 2 s on 4 vCPUs (AMD EPYC).", "Together these used 19 vCPU-hours."]}}